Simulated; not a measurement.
{"material": "amorphous SiO₂/largely crystalline HfO₂ with an oxide layer of 50% La and 50% Nb, at 10.9×10¹⁴ cations/cm²", "family": "thinner and thicker dipole layers between amorphous silica and largely crystalline hafnia", "design": {"dopant": "La", "codopant": "Nb", "share": 50, "cations": 12}, "added_cations_1e14_per_cm2": {"La": 5.44, "Nb": 5.44}, "method": "Learned potentials made this structure. NEP89 quenched the two films, and PET-MAD relaxed them, and then, with every mass set to 25 u, melted the middle of the stack at 5000 K, held it at 3200 K for 4.5 ps, cooled it to 1400 K in 9 ps and then to 100 K, and relaxed it. r²SCAN at 500 eV (PAW, Γ point, dipole correction) then relaxed it for up to 12 steps, towards 0.12 eV/Å. Atoms tagged 0 stayed where the potentials put them, and those tagged 2 moved as one body. The undoped stacks' and crystalline oxides' values were calculated beforehand in the DFT code, with the same PAW files. A threshold shift is the vacuum step of a blank, which is the same stack with a layer of HfO₂, less this stack's. The blank's layer has as many cations as this one. What HSE06 adds to the blank is taken from a blank with eight. No cell was tested for whether bonds still join the silica to the hafnia.", "check_against_measurements": "At this dose the method failed its check. With La, Al and Y, mean shifts from the blank were 0.37 V off, where predicting no shift gives 0.29, though the three came out in the measured order. From the stack with no layer, which wasn't the check's zero, they were 0.20 V off. The measured values were interpolated or scaled from other doses, and the other elements and quantities are unchecked at this one. Measured with La alone, in other stacks: −55 mV for each 10¹⁴/cm² (Suarez-Segovia et al., IEEE Electron Device Letters), and −0.35 V from a cap of unknown dose (Sato et al., VLSI Symposium 2008). No measured shift was compared for Nb.", "limits": "There is no silicon channel, gate metal or fixed charge, and the layer was put at the interface by hand. The potentials have no explicit long-range electrostatics. PET-MAD's energies favour large dipoles more than r²SCAN's do, so it probably exaggerates differences between layers. The slab's free faces can set its gap. The melt's height is fixed by an assumed volume for each oxide, which the added thickness mostly repeats.", "note": "This is one small glass. Its step scatters from glass to glass by 0.6 to 1.2 V, depending on the layer, so only the mean of many is a prediction. A state's shares are as the DFT code divides it among the atoms, and another division would give other shares.", "zero_of_the_shifts": "The blank only adds HfO₂ to HfO₂, which should shift nothing, yet its vacuum step lies 0.41 ± 0.05 V from that of the stack with no layer, for an unknown cause. So the zero of these shifts is unsure by about that much, and those from the blank were mostly more negative than the measured ones.", "threshold_shift_of_all_cells_V": {"mean": -0.447, "standard_error": 0.075, "cells": 128, "mean_from_the_stack_with_no_layer": -0.037}, "r2SCAN": {"vacuum_step_hafnia_less_silica_eV": -0.833, "slab_gap_eV": 3.462, "highest_filled_state_shares": {"Si": 0.0, "O": 0.94, "Hf": 0.03, "La": 0.01, "Nb": 0.01}, "lowest_empty_state_shares": {"Si": 0.0, "O": 0.32, "Hf": 0.07, "La": 0.01, "Nb": 0.6}, "threshold_shift_V": -0.92, "largest_force_left_eV_per_angstrom": 0.475, "dopants": {"La": {"effective_coordination_number": 5.61, "oxygen_bond_angstrom": 2.445, "share_of_its_oxygens_on_Si": 0.2, "share_of_its_oxygens_on_Hf": 0.52}, "Nb": {"effective_coordination_number": 4.91, "oxygen_bond_angstrom": 1.93, "share_of_its_oxygens_on_Si": 0.1, "share_of_its_oxygens_on_Hf": 0.61}}, "Si_O_Si_bridges": 44, "oxygens_on_one_Si": 8, "O_O_bonds": 0}, "structure_from_the_learned_potentials": {"cell_angstrom": [10.5, 10.5, 31.0], "elements": "Si O O O O O O O O O Si O Si O O Si Si Si O O O O Si O O O O O Si O O Si O O O Si Si O O O O O O O O Si O Si O O Si Si Si O Si Si Si Si O O Si O O Si O O O Si O O Si O O O Hf Hf Hf O O Hf Hf O O O O Hf O O O Hf O O Hf O O O Hf O O Hf Hf Hf O Hf O O O O Hf O Hf O O O Hf Hf O O O O Hf O Hf O Hf O O O O Hf O O O O O O O Hf O O O O Hf Hf O O O La O Nb O O O La O O Nb O Nb O Nb La O La O O O O La O O O O La Nb O O Nb O O", "tags": "101111111000101100001001001001001111110001001000101111111000110011000111211211111111222211121212121221211221222221112122212122121222112111211222111111111111111111111111111111111111", "positions_angstrom": [[8.895, 2.676, 10.765], [1.604, 3.578, 8.478], [8.934, 1.559, 9.607], [7.344, 3.49, 13.808], [8.062, 5.538, 12.18], [8.104, 9.613, 9.585], [7.851, 10.466, 12.03], [9.889, 3.814, 10.194], [5.629, 9.822, 10.542], [5.848, 6.997, 8.841], [1.526, 3.075, 6.945], [8.261, 9.441, 5.214], [7.091, 4.269, 12.403], [1.726, 1.472, 6.88], [9.938, 7.055, 11.603], [9.24, 10.307, 15.759], [8.939, 3.014, 5.86], [4.393, 4.19, 6.887], [9.164, 0.213, 7.337], [5.529, 4.785, 5.829], [3.988, 1.361, 9.922], [5.599, 0.946, 6.042], [9.341, 0.075, 5.719], [0.12, 10.338, 12.722], [7.541, 5.536, 7.398], [2.897, 3.779, 6.281], [4.005, 3.584, 11.086], [0.413, 10.182, 5.457], [8.28, 0.438, 8.657], [1.849, 7.521, 12.132], [4.138, 5.215, 8.12], [7.196, 8.347, 5.846], [1.339, 5.406, 10.466], [7.368, 7.994, 11.533], [9.428, 2.044, 12.175], [9.147, 0.57, 12.798], [2.149, 8.619, 8.925], [4.151, 6.18, 10.599], [1.435, 9.415, 7.697], [3.192, 10.084, 5.809], [8.231, 4.339, 5.157], [6.92, 1.718, 16.948], [5.116, 2.912, 7.583], [6.744, 0.899, 8.372], [8.334, 6.571, 9.608], [7.1, 5.345, 5.839], [7.702, 2.66, 6.884], [7.386, 6.855, 8.342], [2.963, 9.538, 10.004], [7.171, 6.848, 5.158], [0.993, 3.907, 9.957], [4.334, 6.497, 9.03], [3.186, 2.22, 11.023], [7.428, 3.282, 11.13], [4.35, 10.317, 9.641], [8.403, 6.778, 11.217], [7.183, 9.48, 10.919], [1.708, 10.411, 6.441], [7.702, 8.119, 7.376], [9.097, 1.572, 5.068], [4.151, 5.052, 11.761], [3.108, 5.26, 12.936], [4.488, 10.1, 8.038], [6.295, 1.896, 7.181], [0.936, 7.856, 9.641], [3.11, 1.311, 12.384], [5.653, 8.899, 5.864], [4.717, 10.113, 6.429], [10.487, 3.394, 6.371], [1.635, 2.668, 10.809], [0.946, 6.931, 10.971], [3.261, 7.547, 8.434], [4.696, 5.964, 25.932], [1.196, 5.983, 22.316], [5.073, 5.968, 20.182], [6.135, 9.467, 24.405], [2.94, 2.86, 18.301], [3.667, 5.879, 21.708], [3.226, 8.814, 17.353], [7.995, 0.894, 21.876], [2.602, 7.717, 21.777], [0.846, 5.031, 14.696], [6.427, 2.431, 22.288], [6.39, 6.008, 22.245], [2.254, 5.966, 25.88], [0.884, 2.466, 24.4], [9.947, 9.466, 25.931], [5.02, 0.717, 24.114], [5.738, 7.952, 16.612], [10.321, 2.728, 20.352], [8.942, 9.43, 21.967], [10.269, 7.716, 24.117], [5.236, 9.396, 20.505], [5.021, 7.715, 24.118], [3.996, 7.858, 20.225], [10.27, 4.217, 24.116], [7.664, 4.29, 21.876], [2.254, 2.466, 25.873], [6.469, 7.593, 20.211], [8.801, 4.215, 25.508], [6.138, 2.466, 24.41], [8.098, 0.786, 18.308], [9.947, 5.966, 25.931], [7.734, 7.66, 21.84], [3.691, 9.432, 22.123], [5.02, 4.215, 24.117], [2.296, 0.714, 23.918], [4.161, 6.001, 18.386], [0.886, 5.967, 24.405], [2.254, 9.47, 25.878], [3.548, 4.214, 25.506], [7.505, 2.469, 25.887], [7.548, 4.212, 23.924], [1.398, 1.898, 14.621], [2.519, 4.131, 21.762], [10.379, 6.042, 20.768], [7.548, 0.721, 23.924], [1.193, 2.382, 22.044], [7.547, 7.716, 23.924], [4.695, 9.465, 25.929], [3.548, 0.714, 25.503], [8.966, 2.688, 22.006], [6.135, 5.965, 24.407], [1.515, 10.255, 20.057], [3.549, 7.714, 25.507], [7.505, 9.469, 25.878], [6.445, 9.5, 22.135], [2.298, 4.218, 23.919], [1.095, 9.465, 22.297], [8.8, 7.715, 25.507], [9.949, 2.464, 25.928], [10.269, 0.715, 24.113], [1.088, 7.687, 20.364], [6.377, 9.834, 18.712], [4.696, 2.463, 25.932], [3.749, 2.402, 21.954], [8.959, 2.638, 18.684], [2.564, 0.57, 21.736], [7.505, 5.967, 25.88], [2.181, 3.913, 16.876], [8.95, 5.996, 22.211], [2.298, 7.716, 23.923], [0.885, 9.466, 24.404], [8.801, 0.715, 25.508], [7.911, 9.82, 16.574], [3.238, 6.501, 15.501], [4.976, 2.355, 18.64], [0.013, 3.469, 15.92], [9.529, 9.643, 18.752], [5.173, 2.434, 20.504], [5.615, 4.896, 12.459], [6.849, 5.675, 18.465], [1.067, 4.419, 20.321], [3.261, 4.041, 14.809], [4.176, 0.626, 20.316], [9.565, 5.774, 17.953], [1.776, 0.508, 13.5], [9.643, 0.788, 20.58], [6.49, 3.064, 15.521], [3.694, 3.897, 20.039], [8.272, 4.546, 18.26], [5.086, 0.114, 16.735], [9.115, 7.632, 20.246], [7.781, 7.894, 18.056], [6.218, 4.156, 20.429], [10.387, 9.185, 15.637], [5.388, 4.425, 15.909], [2.522, 9.718, 14.464], [1.344, 7.226, 14.251], [6.978, 1.266, 20.158], [9.779, 1.009, 16.764], [8.992, 4.518, 20.225], [5.11, 1.926, 15.02], [1.317, 10.316, 17.627], [4.094, 7.215, 16.973], [8.783, 0.589, 14.38], [8.177, 3.971, 16.441], [10.335, 9.36, 20.578], [3.082, 1.182, 17.186], [1.254, 2.099, 18.998]]}, "structure_after_r2SCAN": {"cell_angstrom": [10.5, 10.5, 31.0], "elements": "Si O O O O O O O O O Si O Si O O Si Si Si O O O O Si O O O O O Si O O Si O O O Si Si O O O O O O O O Si O Si O O Si Si Si O Si Si Si Si O O Si O O Si O O O Si O O Si O O O Hf Hf Hf O O Hf Hf O O O O Hf O O O Hf O O Hf O O O Hf O O Hf Hf Hf O Hf O O O O Hf O Hf O O O Hf Hf O O O O Hf O Hf O Hf O O O O Hf O O O O O O O Hf O O O O Hf Hf O O O La O Nb O O O La O O Nb O Nb O Nb La O La O O O O La O O O O La Nb O O Nb O O", "tags": "101111111000101100001001001001001111110001001000101111111000110011000111211211111111222211121212121221211221222221112122212122121222112111211222111111111111111111111111111111111111", "positions_angstrom": [[8.883, 2.746, 10.692], [1.604, 3.578, 8.478], [8.924, 1.576, 9.593], [7.184, 3.701, 13.761], [8.203, 5.576, 12.161], [8.118, 9.615, 9.584], [7.861, 10.524, 12.002], [9.904, 3.839, 10.11], [5.644, 9.872, 10.545], [5.848, 6.997, 8.841], [1.526, 3.075, 6.945], [8.261, 9.441, 5.214], [7.09, 4.405, 12.294], [1.726, 1.472, 6.88], [9.951, 7.244, 11.606], [8.722, 10.827, 15.811], [8.939, 3.014, 5.86], [4.393, 4.19, 6.887], [9.164, 0.213, 7.337], [5.529, 4.785, 5.829], [3.951, 1.366, 9.846], [5.599, 0.946, 6.042], [9.341, 0.075, 5.719], [0.043, 10.493, 12.889], [7.541, 5.536, 7.398], [2.897, 3.779, 6.281], [4.173, 3.614, 10.864], [0.413, 10.182, 5.457], [8.28, 0.438, 8.657], [1.829, 7.558, 12.261], [4.138, 5.215, 8.12], [7.196, 8.347, 5.846], [1.29, 5.449, 10.506], [7.371, 8.033, 11.541], [9.421, 2.166, 12.126], [9.07, 0.729, 12.81], [2.179, 8.618, 8.907], [3.989, 6.259, 10.516], [1.435, 9.415, 7.697], [3.192, 10.084, 5.809], [8.231, 4.339, 5.157], [6.321, 2.441, 16.964], [5.116, 2.912, 7.583], [6.744, 0.899, 8.372], [8.348, 6.605, 9.606], [7.1, 5.345, 5.839], [7.702, 2.66, 6.884], [7.386, 6.855, 8.342], [3.006, 9.5, 10.003], [7.171, 6.848, 5.158], [1.012, 3.959, 9.955], [4.313, 6.538, 8.968], [3.274, 2.301, 10.965], [7.429, 3.374, 11.056], [4.358, 10.327, 9.636], [8.443, 6.854, 11.206], [7.189, 9.516, 10.917], [1.708, 10.411, 6.441], [7.702, 8.119, 7.376], [9.097, 1.572, 5.068], [4.187, 5.061, 11.597], [3.144, 5.038, 12.765], [4.488, 10.1, 8.038], [6.295, 1.896, 7.181], [1.012, 7.854, 9.679], [3.21, 1.397, 12.324], [5.653, 8.899, 5.864], [4.717, 10.113, 6.429], [10.487, 3.394, 6.371], [1.706, 2.77, 10.839], [0.992, 6.979, 11.047], [3.278, 7.586, 8.309], [3.825, 6.583, 25.872], [0.3, 6.618, 22.23], [4.164, 6.554, 20.237], [5.264, 10.086, 24.345], [2.046, 3.503, 18.244], [2.782, 6.498, 21.733], [2.648, 9.482, 17.515], [7.087, 1.522, 21.806], [1.698, 8.348, 21.728], [0.334, 5.684, 14.416], [5.554, 3.052, 22.228], [5.507, 6.627, 22.191], [1.384, 6.585, 25.82], [0.014, 3.085, 24.34], [9.076, 10.085, 25.872], [4.149, 1.336, 24.054], [5.085, 8.64, 16.518], [9.507, 3.312, 20.367], [8.086, 10.08, 21.974], [9.398, 8.335, 24.057], [4.375, 9.967, 20.42], [4.15, 8.334, 24.058], [3.11, 8.428, 20.199], [9.4, 4.836, 24.056], [6.825, 4.902, 21.805], [1.384, 3.085, 25.813], [5.616, 8.151, 20.12], [7.93, 4.834, 25.449], [5.267, 3.085, 24.35], [7.464, 1.42, 18.336], [9.076, 6.584, 25.871], [6.862, 8.278, 21.783], [2.834, 10.052, 22.049], [4.149, 4.834, 24.057], [1.425, 1.333, 23.858], [3.61, 6.634, 18.264], [0.015, 6.586, 24.346], [1.384, 10.089, 25.818], [2.677, 4.832, 25.446], [6.634, 3.088, 25.828], [6.677, 4.83, 23.865], [1.21, 2.552, 14.246], [1.654, 4.761, 21.704], [9.512, 6.657, 20.607], [6.677, 1.34, 23.865], [0.339, 2.987, 22.05], [6.676, 8.335, 23.864], [3.824, 10.084, 25.869], [2.678, 1.333, 25.443], [8.116, 3.264, 21.989], [5.264, 6.584, 24.347], [0.688, 10.861, 20.097], [2.678, 8.333, 25.447], [6.634, 10.088, 25.818], [5.577, 10.128, 22.034], [1.427, 4.836, 23.859], [0.228, 10.05, 22.261], [7.929, 8.334, 25.448], [9.078, 3.083, 25.869], [9.398, 1.334, 24.054], [0.224, 8.321, 20.28], [5.676, 10.478, 18.72], [3.825, 3.082, 25.872], [2.901, 3.049, 21.828], [8.332, 3.246, 18.607], [1.757, 1.216, 21.672], [6.634, 6.586, 25.82], [1.225, 4.394, 16.73], [8.068, 6.615, 22.087], [1.427, 8.334, 23.863], [0.014, 10.085, 24.344], [7.93, 1.334, 25.448], [7.301, 10.496, 16.541], [2.58, 7.189, 15.458], [4.122, 3.03, 18.528], [-0.656, 3.912, 15.219], [8.843, 10.215, 18.686], [4.352, 3.087, 20.381], [5.708, 5.18, 12.14], [6.359, 6.179, 18.196], [0.226, 5.013, 20.276], [2.764, 4.72, 14.892], [3.392, 1.238, 20.243], [9.076, 6.558, 18.267], [1.696, 0.991, 13.441], [8.672, 1.379, 20.412], [6.053, 3.658, 15.44], [2.859, 4.615, 19.96], [7.85, 5.19, 18.127], [4.37, 0.864, 16.747], [8.251, 8.326, 20.246], [7.045, 8.529, 18.027], [5.371, 4.823, 20.37], [9.803, 9.622, 15.797], [5.065, 5.129, 15.66], [2.3, 10.392, 14.701], [0.673, 7.907, 14.18], [6.157, 2.039, 20.055], [9.279, 1.594, 16.701], [8.165, 5.049, 20.199], [4.581, 2.619, 14.988], [0.667, 10.843, 17.734], [3.462, 7.918, 16.925], [8.52, 0.982, 14.308], [7.83, 4.627, 16.287], [9.467, 9.966, 20.584], [2.307, 1.835, 17.139], [0.563, 2.647, 19.152]]}, "run_times": ["melt and quench of 2 cells with the learned potential PET-MAD, 64 runs (180 atoms): 2,250 to 5,180 s each on 4 vCPUs (AMD EPYC, Intel Xeon).", "r²SCAN relaxation, 128 runs (180 atoms): 137 to 967 s each on 16 vCPUs (AMD EPYC, Intel Xeon).", "HSE06 single point, 4 runs (180 atoms): 591 to 1,078 s each on 16 vCPUs (AMD EPYC, Intel Xeon)."]}